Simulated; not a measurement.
{"material": "amorphous Si₆₇Ca₃₃ oxide", "family": "silicate glasses and oxynitrides", "design": {"base": "Si", "second": "Ca", "second_percent": 33, "third": null, "third_percent": 0, "fourth": null, "fourth_percent": 0, "nitrogen": 0}, "nominal_atomic_percent": {"Ca": 12.36, "O": 62.55, "Si": 25.09}, "method": "One cell of this glass, which learned potentials quenched from the melt and DFT then relaxed. One cell's values scatter about the glass's. Springs kept the hot anions from pairing. So fast a quench leaves more disorder than a real glass has, and the composition may really crystallise or unmix. VASP then calculated the cells in r²SCAN+rVV10 at one k-point, without spin. A cell counts as relaxed if no force is over 0.15 eV/Å. A learned potential proposes how the ions follow a strain or a field, and directions in which it slides are pinned. That can leave one cell's modulus a fifth too high. The moduli are Voigt's averages, an upper bound. Neighbours are counted within 1.32 times the cation's usual distance to its three nearest anions, and their means are over the cations. The mean bond length averages each kind of bond's median. The formation energy is from the elements' crystals and molecules, whose runs had their own cutoff and k-meshes, with no correction. The electrons' responses are plain r²SCAN's. The spectrum is of independent electrons on a finer mesh, with the empty bands raised by HSE06's shift. Tauc's line is fitted where α is 30,000 to 200,000 per cm, and no gap is given where it ends well below the cells' lowest transitions. The index is at 633 nm, from ε∞ in a finite field, with that spectrum's dispersion.", "check_against_measurements": {"summary": "Against measurements on dense films and bulk glasses of oxides and oxynitrides, this method's mean error, and its root-mean-square error in a change, were: density 1% low and 5% (45 cases); Young's modulus 18% low and 21% (29 cases); index 1% high and 3% (34 cases); dielectric constant κ 3% low and 37% (76 cases); Tauc gap 13% low and 23% (31 cases, and 1 with no value). Over amorphous materials of all sorts, they were 1% high and 2% for 50 bond lengths, and 1% high and 13% for 53 coordination numbers. No formation energy or thermal conductivity was compared.", "properties": {"density": {"bar": "met", "least_change_taken_as_resolved": "12%"}, "Young's modulus": {"bar": "missed, with an error in a change of 21% (23% among films), against a bar of 11% and 64% for predicting no change", "least_change_taken_as_resolved": "26%"}, "refractive index": {"bar": "missed, with an error in a change of 4.1% among films, against a bar of 3.5% and 19% for predicting no change", "least_change_taken_as_resolved": "7%"}, "dielectric constant κ": {"bar": "missed, with an error in a change of 37% (45% among films), against a bar of 15% and 90% for predicting no change", "least_change_taken_as_resolved": "57%"}, "Tauc gap": {"bar": "missed, with an error in a change of 23%, against a bar of 9% and 39% for predicting no change", "least_change_taken_as_resolved": "26%"}, "mean bond length": {"bar": "missed, with an error in a change of 2.7% among films, against a bar of 2% and 22% for predicting no change", "least_change_taken_as_resolved": "4%"}, "mean coordination number": {"bar": "missed, with an error in a change of 13% (15% among films), against a bar of 10% and 69% for predicting no change", "least_change_taken_as_resolved": "17%"}}}, "atoms_in_the_cell": {"Ca": 12, "O": 62, "Si": 25}, "density_g_per_cm3": 2.584, "youngs_modulus_gpa": 76.119, "mean_coordination": 4.541, "mean_bond_length_angstrom": 1.916, "formation_energy_ev_per_atom": -3.111, "static_dielectric_constant": 6.255, "refractive_index": 1.572, "tauc_gap_ev": 6.446, "bulk_modulus_gpa": 48.906, "shear_modulus_gpa": 30.678, "electronic_dielectric_constant": 2.435, "hse06_gap_between_levels_at_gamma_ev": 5.637, "failures": [], "structure_from_the_learned_potential": {"cubic_cell_side_angstrom": 11.205, "positions_angstrom": {"Ca": [[6.628, 0.45, 5.99], [1.911, 10.872, 5.726], [4.842, 1.359, 3.139], [5.219, 7.997, 10.039], [8.149, 8.016, 0.005], [2.157, 3.727, 8.357], [10.389, 4.733, 0.019], [9.781, 1.859, 6.515], [0.515, 9.963, 2.9], [3.33, 0.576, 9.505], [0.15, 5.764, 3.671], [1.467, 2.169, 0.878]], "O": [[3.961, 6.921, 5.685], [10.237, 10.071, 9.781], [8.03, 10.379, 8.251], [2.541, 9.67, 3.947], [10.772, 6.721, 5.531], [1.299, 4.769, 10.22], [0.275, 1.084, 5.216], [9.611, 2.243, 3.767], [9.303, 8.336, 7.103], [8.075, 4.503, 0.248], [7.387, 8.025, 9.064], [8.76, 11.167, 5.78], [3.13, 2.813, 2.91], [2.454, 5.311, 4.031], [7.079, 1.085, 3.785], [2.821, 3.173, 5.551], [6.389, 9.103, 0.716], [10.133, 6.997, 0.359], [4.434, 4.233, 9.513], [3.502, 2.419, 11.042], [3.854, 0.672, 5.238], [0.598, 1.066, 2.598], [2.347, 10.573, 7.853], [0.296, 9.308, 0.696], [7.17, 5.394, 2.489], [7.201, 2.274, 10.368], [5.262, 9.266, 4.487], [0.175, 7.705, 2.626], [8.289, 1.644, 1.536], [1.279, 8.89, 9.565], [5.632, 3.924, 0.76], [5.605, 4.343, 7.013], [1.342, 0.195, 10.637], [0.166, 2.693, 8.09], [5.941, 0.587, 0.914], [4.402, 10.153, 2.198], [4.398, 10.137, 10.649], [3.781, 1.974, 7.645], [7.236, 4.387, 4.918], [7.589, 2.455, 6.723], [3.195, 8.131, 7.943], [10.819, 2.47, 10.859], [4.962, 6.448, 8.223], [6.737, 8.886, 6.581], [9.489, 1.195, 8.824], [0.77, 8.721, 6.918], [7.887, 9.156, 4.259], [5.383, 2.506, 5.386], [8.117, 11.104, 10.772], [6.72, 6.947, 4.662], [2.532, 5.562, 7.397], [9.262, 3.711, 9.294], [0.853, 4.752, 1.549], [0.731, 3.401, 3.995], [3.841, 7.529, 3.16], [4.963, 5.231, 3.881], [1.641, 7.027, 0.489], [10.479, 9.328, 4.93], [6.333, 6.482, 0.17], [6.929, 4.726, 9.145], [9.346, 10.948, 3.181], [3.398, 5.062, 0.597]], "Si": [[6.551, 5.502, 3.975], [3.767, 6.28, 4.206], [4.221, 3.839, 11.118], [5.479, 4.926, 8.494], [0.55, 10.043, 10.454], [0.049, 1.885, 3.846], [3.958, 9.149, 3.454], [8.982, 10.993, 9.403], [7.825, 3.732, 10.02], [9.107, 10.161, 4.613], [6.554, 3.444, 6.054], [6.61, 8.508, 4.991], [7.9, 8.798, 7.776], [7.367, 1.125, 0.317], [3.906, 2.059, 6.063], [10.414, 2.478, 9.335], [10.633, 8.144, 6.146], [0.233, 7.666, 1.03], [8.513, 1.204, 3.094], [1.818, 5.402, 0.397], [6.698, 5.161, 0.942], [1.871, 9.075, 8.082], [5.288, 10.229, 0.777], [2.38, 3.625, 4.041], [3.571, 6.698, 7.267]]}}, "structure_relaxed_by_dft": {"cubic_cell_side_angstrom": 11.18, "positions_angstrom": {"Ca": [[6.59, 0.441, 5.983], [1.888, 10.868, 5.71], [4.841, 1.386, 3.111], [5.186, 7.963, 10.055], [8.117, 7.968, 0.02], [2.18, 3.728, 8.342], [10.386, 4.765, 11.126], [9.75, 1.89, 6.534], [0.484, 9.952, 2.9], [3.302, 0.588, 9.478], [0.136, 5.755, 3.669], [1.46, 2.176, 0.9]], "O": [[3.982, 6.906, 5.648], [10.202, 10.0, 9.766], [7.987, 10.341, 8.241], [2.506, 9.634, 3.945], [10.719, 6.694, 5.526], [1.335, 4.779, 10.194], [0.253, 1.118, 5.231], [9.575, 2.266, 3.752], [9.265, 8.311, 7.1], [8.08, 4.468, 0.216], [7.356, 7.983, 9.07], [8.738, 0.0, 5.793], [3.111, 2.817, 2.876], [2.452, 5.311, 4.002], [7.051, 1.092, 3.784], [2.813, 3.176, 5.526], [6.354, 9.07, 0.728], [10.132, 7.0, 0.316], [4.455, 4.251, 9.521], [3.486, 2.411, 11.011], [3.844, 0.67, 5.22], [0.59, 1.067, 2.61], [2.332, 10.562, 7.83], [0.322, 9.3, 0.706], [7.206, 5.346, 2.481], [7.182, 2.255, 10.312], [5.23, 9.245, 4.485], [0.143, 7.69, 2.623], [8.265, 1.651, 1.523], [1.293, 8.866, 9.549], [5.636, 3.867, 0.791], [5.569, 4.349, 6.986], [1.308, 0.217, 10.584], [0.238, 2.619, 8.114], [5.917, 0.588, 0.906], [4.376, 10.146, 2.196], [4.372, 10.113, 10.619], [3.804, 1.985, 7.629], [7.236, 4.379, 4.923], [7.54, 2.441, 6.751], [3.202, 8.128, 7.898], [10.784, 2.484, 10.876], [4.967, 6.453, 8.2], [6.694, 8.833, 6.584], [9.491, 1.159, 8.827], [0.759, 8.694, 6.912], [7.853, 9.171, 4.284], [5.368, 2.517, 5.352], [8.091, 11.063, 10.759], [6.727, 6.934, 4.623], [2.546, 5.556, 7.37], [9.271, 3.666, 9.23], [0.842, 4.749, 1.538], [0.722, 3.412, 3.98], [3.838, 7.519, 3.12], [4.968, 5.214, 3.837], [1.665, 7.025, 0.509], [10.45, 9.32, 4.94], [6.319, 6.425, 0.172], [6.948, 4.712, 9.085], [9.32, 10.94, 3.186], [3.41, 5.046, 0.631]], "Si": [[6.558, 5.48, 3.957], [3.773, 6.268, 4.165], [4.225, 3.821, 11.115], [5.482, 4.93, 8.473], [0.544, 10.018, 10.427], [0.031, 1.9, 3.848], [3.933, 9.137, 3.446], [8.954, 10.937, 9.391], [7.83, 3.702, 9.954], [9.082, 10.167, 4.629], [6.531, 3.44, 6.05], [6.578, 8.487, 4.986], [7.857, 8.756, 7.774], [7.345, 1.123, 0.308], [3.9, 2.063, 6.039], [10.428, 2.432, 9.34], [10.595, 8.123, 6.143], [0.243, 7.659, 1.027], [8.482, 1.217, 3.086], [1.836, 5.399, 0.412], [6.711, 5.105, 0.94], [1.873, 9.054, 8.06], [5.26, 10.211, 0.775], [2.37, 3.63, 4.019], [3.588, 6.693, 7.231]]}}, "run_times": ["melt and quench on the learned potential PET-MAD-S 1.6 (with VASP's single points, to correct its pressure), 6 runs (99 to 101 atoms): 5,994 to 7,785 s each on 4 vCPUs (AMD EPYC).", "r²SCAN+rVV10 relaxation in VASP, 6 runs (99 to 101 atoms): 273 to 1,061 s each on 16 vCPUs (AMD EPYC, Intel Xeon).", "r²SCAN response to a field in VASP, 4 runs (99 to 101 atoms): 847 to 1,763 s each on 16 vCPUs (AMD EPYC, Intel Xeon).", "r²SCAN+rVV10 force constants in VASP, 4 runs (99 to 101 atoms): 529 to 821 s each on 16 vCPUs (AMD EPYC, Intel Xeon).", "r²SCAN+rVV10 elastic constants in VASP, 6 runs (99 to 101 atoms): 810 to 1,422 s each on 16 vCPUs (AMD EPYC).", "HSE06 levels in VASP, 4 runs (99 to 101 atoms): 155 to 305 s each on 16 vCPUs (AMD EPYC).", "r²SCAN optical spectrum in VASP, 4 runs (99 to 101 atoms): 782 to 958 s each on 16 vCPUs (AMD EPYC).", "r²SCAN response to a field in VASP (again, by damped steps, as the Born charges had missed their sum rule) (99 atoms): 3,427 s on 16 vCPUs (AMD EPYC)."]}